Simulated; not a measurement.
{"formula": "ThCu5In", "space_group": "Pnma", "property": "relaxed structure and formation energy", "method": {"name": "r²SCAN", "program": "our DFT code", "known_error": "On alloys and other crystals with few anions or none in our tests, it missed measured formation enthalpies by 0.05 eV per atom and volumes by 1.5% on average. Its competing phases and elements may have used any of our builds. Put on one zero, their energies agreed within 0.13 meV per atom in nine of ten, but about one magnetic run in fifty ended in another state."}, "notes": ["A learned potential took the relaxation's first steps, and DFT finished it. No distortion of lower symmetry was looked for, except any that an order of spins or orbitals brings, so the crystal may be unstable against one.", "The values with spin–orbit coupling rest on a further run, with no atom moved. All the others leave it out. In our tests on ThN and ThTe, the coupling raised the formation energy by 0.01 eV per atom in our DFT code, but by 0.06 and 0.03 in VASP.", "The hull is built from a list of measured and predicted phases of these elements, in the same method. Most of those were relaxed by a learned potential and then loosely by DFT, which in a few left the potential's cell as it was.", "In our tests the cohesive energies of 22 transition metals missed by 0.4 eV per atom on average, and a compound carries its elements' errors in proportion.", "In our tests the cohesive energies of Th to Cm missed by up to 1 eV per atom.", "The states at the Fermi level are averaged over about 0.1 eV.", "A label such as Cu1 counts that element's sites, in the structure's order.", "The formation energy is relative to fcc Th, fcc Cu and tetragonal In.", "Our list of phases has no other structure of this formula, so none was compared.", "Thorium has no stable isotope, so this crystal is radioactive."], "values": {"formation_energy_eV_per_atom": -0.23, "energy_above_hull_meV_per_atom": 0, "cohesive_energy_eV_per_atom": 4.2, "band_gap_eV": 0.0, "states_at_fermi_level_per_eV_per_atom": 0.36, "unenhanced_sommerfeld_coefficient_mJ_per_K2_per_mol_of_atoms": 0.86, "density_g_per_cm3": 9.99, "volume_Å3_per_atom": 15.78, "magnetic_order": "none", "formation_energy_with_spin_orbit_eV_per_atom": -0.235, "band_gap_with_spin_orbit_eV": 0.0, "states_at_fermi_level_with_spin_orbit_per_eV_per_atom": 0.36, "dimensions_of_bonding": 3, "is_polar": false, "nearest_neighbours_Å": {"Cu–Cu": 2.49, "Cu–In": 2.68, "Th–Cu": 2.9}, "neighbours": {"Th": "15 Cu at 2.90 to 3.37 Å and 4 In (1 at 3.30, 1 at 3.33 and 2 at 3.40 Å)", "Cu1": "8 Cu (5 at 2.50 to 2.55 and 3 at 2.90 to 3.08 Å), 1 In at 2.81 Å and 3 Th (1 at 2.90 and 2 at 2.92 Å)", "Cu2": "7 Cu at 2.49 to 2.58 Å, 2 In at 2.83 Å and 3 Th (2 at 3.25 and 1 at 3.37 Å) [icosahedron]", "Cu3": "5 Cu (4 at 2.51 to 2.58 and 1 at 3.08 Å), 3 In (1 at 2.68 and 2 at 3.04 Å) and 3 Th (2 at 3.00 and 1 at 3.11 Å)", "Cu4": "7 Cu at 2.49 to 2.54 Å, 2 In at 2.77 and 2.82 Å and 3 Th (1 at 3.24, 1 at 3.28 and 1 at 3.31 Å) [icosahedron]", "In": "10 Cu at 2.68 to 3.04 Å and 4 Th (1 at 3.30, 1 at 3.33 and 2 at 3.40 Å)"}, "lowest_mixture_of_other_formulas": [{"formula": "ThCu9In2", "space_group": "P6_3/mmc", "share_of_atoms": 0.468, "formation_energy_eV_per_atom": -0.14, "structure_is_from": "Alexandria"}, {"formula": "ThCu6", "space_group": "Pnma", "share_of_atoms": 0.273, "formation_energy_eV_per_atom": -0.135, "structure_is_from": "the Materials Project"}, {"formula": "ThCu2In", "space_group": "P6_3/mmc", "share_of_atoms": 0.26, "formation_energy_eV_per_atom": -0.308, "structure_is_from": "OQMD"}], "energy_above_that_mixture_meV_per_atom": -48}, "structure": {"cell": {"a": 8.272, "b": 5.05, "c": 10.575}, "sites": [["Th", "4c", 0.2472, 0.25, 0.0597], ["Cu", "4c", 0.0839, 0.25, 0.5165], ["Cu", "4c", 0.1801, 0.25, 0.7451], ["Cu", "4c", 0.4379, 0.25, 0.6076], ["Cu", "8d", 0.0685, 0.0005, 0.3128], ["In", "4c", 0.3608, 0.25, 0.3618]], "relaxed_in": "r²SCAN", "before_relaxation": {"source": "a calculated one from the Materials Project", "space_group": "Pnma", "cell": {"a": 8.271, "b": 5.045, "c": 10.592}, "sites": [["Th", "4c", 0.2472, 0.25, 0.0601], ["Cu", "4c", 0.0836, 0.25, 0.5165], ["Cu", "4c", 0.1809, 0.25, 0.7446], ["Cu", "4c", 0.4391, 0.25, 0.6077], ["Cu", "8d", 0.0679, 0.0001, 0.313], ["In", "4c", 0.3603, 0.25, 0.3617]]}}, "notes_on_the_results": {"notes": ["The relaxed crystal is itself among the listed phases, one from the Materials Project, and the Materials Project or the COD lists a sample in its space group.", "No lower state came from starting with parallel spins."]}, "run_times": {"relaxation_and_ground_state": ["The learned potential PET-MAD, first guess at the structure, which DFT may not use (28 atoms): 18 s on 4 vCPUs (Intel Xeon).", "Our DFT code, r²SCAN single point (28 atoms, 24 k-points, spin-polarised): 50 s on 4 vCPUs (Intel Xeon).", "Our DFT code, r²SCAN single point, 4 runs (28 atoms): from 9 s (90 k-points, light settings) to 53 s (90 k-points, spin-polarised, light settings) on 16 vCPUs, summing to 2.4 min.", "Our DFT code, r²SCAN relaxation (28 atoms, 96 k-points, 5 steps): 46 s on 16 vCPUs (Intel Xeon).", "Our DFT code, r²SCAN single point with band energies (28 atoms, 108 k-points, bands at 129 k-points): 44 s on 16 vCPUs (Intel Xeon).", "Our DFT code, r²SCAN single point with density of states (28 atoms, 54 k-points, 432-point k-mesh for the density of states): 28 s on 16 vCPUs (Intel Xeon).", "Our DFT code, r²SCAN+SOC single point with density of states (28 atoms, 54 k-points, 432-point k-mesh for the density of states): 4.0 min on 16 vCPUs (Intel Xeon).", "Together these used 2.3 vCPU-hours."]}}